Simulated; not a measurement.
{"formula": "BaPt6Si4", "space_group": "P1", "property": "relaxed structure and formation energy", "method": {"name": "r²SCAN", "program": "our DFT code", "known_error": "On alloys and other crystals with few anions or none in our tests, it missed measured formation enthalpies by 0.05 eV per atom and volumes by 1.5% on average. Its competing phases and elements may have used any of our builds. Put on one zero, their energies agreed within 0.13 meV per atom in nine of ten, but about one magnetic run in fifty ended in another state."}, "notes": ["A learned potential took the relaxation's first steps, and DFT finished it. No distortion of lower symmetry was looked for, except any that an order of spins or orbitals brings, so the crystal may be unstable against one.", "The values with spin–orbit coupling rest on a further run, with no atom moved. All the others leave it out. In our tests on six compounds, our DFT code and VASP differed by 0.01 eV per atom on average in the coupling's effect on the formation energy.", "The hull is built from a list of measured and predicted phases of these elements, in the same method. Most of those were relaxed by a learned potential and then loosely by DFT, which in a few left the potential's cell as it was.", "In our tests the cohesive energies of 22 transition metals missed by 0.4 eV per atom on average, and a compound carries its elements' errors in proportion.", "The states at the Fermi level are averaged over about 0.1 eV.", "A label such as Pt1 counts that element's sites, in the structure's order.", "The formation energy is relative to bcc Ba, fcc Pt and diamond Si.", "Our list of phases has no other structure of this formula, so none was compared."], "structure": {"cell": {"a": 6.444, "b": 6.436, "c": 6.439, "alpha": 60.41, "beta": 64.82, "gamma": 66.99}, "sites": [["Ba", "1a", 0, 0, 0], ["Pt", "1a", 0.0397, 0.0123, 0.466], ["Pt", "1a", 0.1567, 0.4276, 0.3897], ["Pt", "1a", 0.439, 0.4171, 0.894], ["Pt", "1a", 0.4682, 0.6873, 0.3267], ["Pt", "1a", 0.5528, 0.0988, 0.5929], ["Pt", "1a", 0.916, 0.5007, 0.0746], ["Si", "1a", 0.118, 0.5849, 0.6631], ["Si", "1a", 0.429, 0.0782, 0.3033], ["Si", "1a", 0.5948, 0.6967, 0.9044], ["Si", "1a", 0.7598, 0.3894, 0.5364]], "relaxed_in": "r²SCAN", "before_relaxation": {"source": "a calculated one from the Alexandria database", "space_group": "P1", "cell": {"a": 6.459, "b": 6.475, "c": 6.489, "alpha": 60.67, "beta": 65.04, "gamma": 67.1}, "sites": [["Ba", "1a", 0, 0, 0], ["Pt", "1a", 0.04, 0.011, 0.4683], ["Pt", "1a", 0.1563, 0.4282, 0.3925], ["Pt", "1a", 0.4388, 0.4157, 0.8965], ["Pt", "1a", 0.4691, 0.6887, 0.3264], ["Pt", "1a", 0.5508, 0.1003, 0.5971], ["Pt", "1a", 0.9154, 0.4989, 0.0772], ["Si", "1a", 0.1202, 0.5837, 0.6671], ["Si", "1a", 0.4312, 0.0787, 0.304], ["Si", "1a", 0.5939, 0.6979, 0.9049], ["Si", "1a", 0.7592, 0.3897, 0.5384]]}}, "values": {"formation_energy_eV_per_atom": -0.791, "energy_above_hull_meV_per_atom": 100, "cohesive_energy_eV_per_atom": 5.77, "band_gap_eV": 0.0, "states_at_fermi_level_per_eV_per_atom": 0.33, "unenhanced_sommerfeld_coefficient_mJ_per_K2_per_mol_of_atoms": 0.78, "density_g_per_cm3": 11.53, "volume_Å3_per_atom": 18.6, "magnetic_order": "none", "formation_energy_with_spin_orbit_eV_per_atom": -0.756, "band_gap_with_spin_orbit_eV": 0.0, "states_at_fermi_level_with_spin_orbit_per_eV_per_atom": 0.33, "dimensions_of_bonding": 3, "is_polar": true, "nearest_neighbours_Å": {"Pt–Si": 2.28, "Ba–Pt": 3.16}, "neighbours": {"Ba": "11 Pt at 3.16 to 3.89 Å and 4 Si at 3.32 to 3.50 Å [2 more Si at 3.89 to 3.98 Å]", "Pt1": "3 Si (1 at 2.33, 1 at 2.39 and 1 at 2.51 Å), 4 Pt at 2.78 to 2.97 Å and 2 Ba at 3.16 and 3.30 Å", "Pt2": "3 Si (1 at 2.32, 1 at 2.39 and 1 at 2.40 Å), 5 Pt at 2.81 to 2.95 Å and 2 Ba at 3.32 and 3.49 Å [1 more Si at 3.42 Å]", "Pt3": "4 Si at 2.38 to 2.63 Å, 4 Pt at 2.95 to 3.17 Å and 1 Ba at 3.67 Å", "Pt4": "4 Si (1 at 2.36, 2 at 2.41 and 1 at 2.46 Å) and 3 Pt (1 at 2.76, 1 at 2.83 and 1 at 2.87 Å)", "Pt5": "3 Si (1 at 2.36, 1 at 2.39 and 1 at 2.50 Å), 4 Pt at 2.78 to 3.22 Å and 1 Ba at 3.49 Å [1 more Si at 3.36 Å]", "Pt6": "3 Si (1 at 2.28, 1 at 2.37 and 1 at 2.51 Å), 4 Pt at 2.76 to 2.98 Å and 2 Ba at 3.23 and 3.29 Å", "Si1": "5 Pt at 2.28 to 2.63 Å, 1 Si at 3.01 Å and 1 Ba at 3.50 Å [1 more Pt at 3.36 Å]", "Si2": "5 Pt at 2.36 to 2.45 Å and 1 Ba at 3.32 Å", "Si3": "4 Pt at 2.36 to 2.46 Å, 2 Si at 3.01 and 3.39 Å and 1 Ba at 3.49 Å [2 more Pt at 3.42 to 3.51 Å]", "Si4": "6 Pt at 2.38 to 2.51 Å and 1 Ba at 3.33 Å"}, "lowest_mixture_of_other_formulas": [{"formula": "Pt2Si", "space_group": "I4/mmm", "share_of_atoms": 0.545, "formation_energy_eV_per_atom": -0.769, "structure_is_from": "the Materials Project"}, {"formula": "BaPt2Si2", "space_group": "C2/c", "share_of_atoms": 0.455, "formation_energy_eV_per_atom": -1.036, "structure_is_by_analogy": true}], "energy_above_that_mixture_meV_per_atom": 100}, "notes_on_the_results": {"notes": ["No lower state came from starting with parallel spins."]}, "run_times": {"relaxation_and_ground_state": ["The learned potential PET-MAD, first guess at the structure, which DFT may not use (11 atoms): 19 s on 4 vCPUs (AMD EPYC).", "Our DFT code, r²SCAN single point (11 atoms, 48 k-points, spin-polarised): 43 s on 4 vCPUs (Intel Xeon).", "Our DFT code, r²SCAN single point, 4 runs (11 atoms): from 18 s (180 k-points, light settings) to 51 s (448 k-points) on 16 vCPUs (Intel Xeon), summing to 2.1 min.", "Our DFT code, r²SCAN relaxation (11 atoms, 210 k-points, 7 steps): 22 s on 16 vCPUs (AMD EPYC).", "Our DFT code, r²SCAN single point with band energies (11 atoms, 6×6×6 k-mesh, bands at 504 k-points): 56 s on 16 vCPUs (Intel Xeon).", "Our DFT code, r²SCAN single point with density of states (11 atoms, 5×5×5 k-mesh, 10×10×10 k-mesh for the density of states): 15 s on 16 vCPUs (AMD EPYC).", "Our DFT code, r²SCAN+SOC single point with density of states (11 atoms, 5×5×5 k-mesh, 10×10×10 k-mesh for the density of states): 3.2 min on 16 vCPUs (Intel Xeon).", "Together these used 1.9 vCPU-hours."]}}